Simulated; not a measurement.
{"material": "amorphous SiO₂/largely crystalline HfO₂ with an oxide layer of 75% Mg and 25% Ca", "family": "dipole layers between amorphous silica and largely crystalline hafnia", "design": {"dopant": "Mg", "codopant": "Ca", "share": 25}, "added_cations_1e14_per_cm2": {"Ca": 1.81, "Mg": 5.44}, "method": "Learned potentials made this structure. NEP89 quenched the two films, and PET-MAD relaxed them, and then, with every mass set to 25 u, melted the middle of the stack at 5000 K, held it at 3200 K for 4.5 ps, cooled it to 1400 K in 9 ps and then to 100 K, and relaxed it. r²SCAN at 500 eV (PAW, Γ point, dipole correction) then relaxed it for up to 12 steps, towards 0.12 eV/Å. Atoms tagged 0 stayed where the potentials put them, and those tagged 2 moved as one body. The undoped stacks' and crystalline oxides' values were calculated beforehand in the DFT code, with the same PAW files. A threshold shift is the vacuum step of a blank, which is the same stack with a layer of HfO₂, less this stack's.", "check_against_measurements": "This method missed its check: for six elements, differences between mean shifts were 0.32 V off, where 0.25 was allowed and predicting no change gives 0.44. That supports a large change's direction, and not its size. The other quantities are unchecked. No measured shift was compared for Ca.", "limits": "There is no silicon channel, gate metal or fixed charge, and the layer was put at the interface by hand. The potentials have no explicit long-range electrostatics. PET-MAD's energies favour large dipoles more than r²SCAN's do, so it probably exaggerates differences between layers. The slab's free faces can set its gap. The melt's height is fixed by an assumed volume for each oxide, which the added thickness mostly repeats.", "note": "This is one small glass. Its step scatters from glass to glass by 0.6 to 1.2 V, depending on the layer, so only the mean of many is a prediction. A state's shares are as the DFT code divides it among the atoms, and another division would give other shares.", "zero_of_the_shifts": "The blank only adds HfO₂ to HfO₂, which should shift nothing, yet its vacuum step lies 0.26 ± 0.05 V from that of the stack with no layer, for an unknown cause. So the zero of these shifts is unsure by about that much, and those from the blank were mostly more negative than the measured ones.", "threshold_shift_of_all_cells_V": {"mean": -0.391, "standard_error": 0.074, "cells": 128, "mean_from_the_stack_with_no_layer": -0.126}, "r2SCAN": {"vacuum_step_hafnia_less_silica_eV": -1.581, "slab_gap_eV": 3.59, "highest_filled_state_shares": {"O": 0.95, "Si": 0.02, "Hf": 0.0, "Mg": 0.01, "Ca": 0.01}, "lowest_empty_state_shares": {"O": 0.4, "Si": 0.0, "Hf": 0.6, "Mg": 0.0, "Ca": 0.0}, "threshold_shift_V": 0.605, "largest_force_left_eV_per_angstrom": 0.11, "dopants": {"Ca": {"effective_coordination_number": 4.82, "oxygen_bond_angstrom": 2.266, "share_of_its_oxygens_on_Si": 1.0, "share_of_its_oxygens_on_Hf": 0.12}, "Mg": {"effective_coordination_number": 4.39, "oxygen_bond_angstrom": 2.035, "share_of_its_oxygens_on_Si": 0.58, "share_of_its_oxygens_on_Hf": 0.54}}, "Si_O_Si_bridges": 39, "oxygens_on_one_Si": 18, "O_O_bonds": 0}, "structure_from_the_learned_potentials": {"cell_angstrom": [10.5, 10.5, 28.0], "elements": "O O O O O O Si O Si Si Si O O O O O Si Si Si O O O O O O Si Si Si O O O Si O O O O Si O O O O Si O O O O Si Si O O Si Si O O Si O O O O O Si Si Si Si O O O Si O O O Si O O Hf O O Hf O Hf O O O Hf O Hf O O O O Hf O Hf Hf Hf Hf O O O O O O Hf O O O Hf O Hf O O O O Hf O O Hf Hf O O O Hf O O Hf O Hf O O O Hf Hf O O O Hf Hf O O O O Hf O O O O O Mg O Mg Mg Mg O O O O Mg Mg Ca Ca", "tags": "1011100110110100010100100110001000010111100100001000111100111110010101012111221222212211122121112112112221111211222212122112211221112212211122211111111111111111", "positions_angstrom": [[8.26, 2.454, 10.144], [5.072, 6.774, 6.535], [5.738, 6.171, 10.098], [8.848, 2.738, 17.036], [0.173, 8.623, 12.072], [7.881, 7.636, 6.198], [1.552, 8.604, 6.54], [6.966, 8.999, 14.093], [4.316, 5.343, 9.848], [4.148, 9.952, 6.373], [7.44, 9.522, 10.913], [3.262, 6.245, 10.64], [2.979, 3.093, 6.442], [5.258, 1.678, 12.059], [3.766, 5.393, 8.265], [9.77, 1.144, 8.63], [4.413, 2.364, 6.674], [5.593, 9.27, 14.859], [8.202, 1.289, 9.034], [4.458, 3.91, 10.589], [1.189, 4.68, 8.024], [5.832, 3.13, 6.366], [1.798, 0.2, 12.638], [2.469, 7.542, 7.405], [9.342, 5.638, 5.477], [0.136, 6.971, 11.757], [4.765, 3.233, 12.134], [9.357, 4.074, 5.924], [6.7, 7.83, 8.39], [0.802, 9.751, 7.404], [0.537, 6.718, 10.165], [0.252, 5.694, 8.885], [4.373, 0.968, 5.826], [9.897, 6.681, 7.885], [2.63, 5.498, 5.942], [7.897, 7.951, 10.61], [3.447, 0.871, 8.827], [8.429, 4.397, 15.284], [0.791, 9.993, 10.077], [6.392, 3.199, 16.648], [9.287, 6.691, 12.556], [7.42, 2.819, 6.646], [1.883, 1.278, 8.644], [1.496, 6.456, 12.517], [0.444, 3.66, 5.836], [4.423, 2.023, 8.262], [1.805, 4.212, 6.567], [0.62, 0.262, 8.643], [4.36, 10.006, 14.038], [3.784, 10.035, 7.966], [9.432, 7.019, 6.345], [6.34, 7.835, 6.812], [5.8, 8.967, 10.812], [9.775, 4.645, 9.695], [6.429, 7.606, 9.948], [2.737, 8.638, 11.481], [8.34, 2.939, 5.238], [7.462, 1.465, 7.579], [3.997, 7.024, 13.12], [3.452, 0.726, 10.432], [3.652, 7.016, 14.742], [9.593, 3.407, 10.751], [2.89, 7.065, 11.955], [3.541, 6.37, 6.99], [8.438, 3.956, 7.322], [7.526, 10.458, 9.608], [2.795, 9.296, 5.668], [7.77, 3.007, 15.75], [5.598, 9.187, 6.248], [8.129, 10.191, 12.154], [0.24, 7.899, 5.801], [1.376, 9.591, 11.531], [7.794, 3.008, 20.744], [0.923, 10.26, 16.698], [4.99, 4.827, 17.416], [3.707, 5.42, 15.111], [7.793, 10.009, 20.745], [3.955, 1.255, 21.241], [1.21, 1.071, 19.01], [1.29, 6.504, 22.336], [7.837, 1.257, 22.702], [10.322, 6.506, 20.943], [10.321, 3.005, 20.945], [7.473, 2.998, 18.695], [2.584, 4.754, 22.713], [1.29, 3.004, 22.337], [3.673, 8.404, 19.123], [7.809, 1.713, 14.808], [8.96, 1.298, 19.178], [7.837, 4.756, 22.7], [6.544, 3.003, 22.331], [9.539, 8.915, 15.084], [9.207, 4.755, 21.229], [2.476, 2.895, 18.607], [2.659, 3.617, 14.908], [7.505, 10.001, 18.718], [0.144, 1.254, 22.757], [3.538, 4.645, 19.102], [6.512, 8.323, 18.638], [5.397, 1.253, 22.762], [0.445, 2.603, 10.966], [9.311, 6.59, 16.995], [1.29, 10.003, 22.337], [0.143, 4.755, 22.759], [2.543, 6.508, 20.755], [0.915, 4.427, 15.22], [10.048, 8.508, 16.948], [1.052, 5.363, 18.025], [10.18, 4.636, 16.756], [10.32, 10.004, 20.946], [6.182, 4.475, 18.977], [6.443, 1.207, 18.538], [5.068, 10.004, 20.95], [6.544, 6.503, 22.33], [2.584, 1.257, 22.714], [5.397, 8.253, 22.762], [2.472, 10.197, 15.061], [9.207, 1.254, 21.229], [2.339, 1.643, 15.011], [2.542, 3.009, 20.754], [7.794, 6.508, 20.744], [2.382, 6.602, 18.681], [8.835, 4.704, 18.924], [2.585, 8.256, 22.711], [3.956, 8.254, 21.24], [9.016, 8.312, 18.972], [10.297, 1.242, 17.642], [5.397, 4.754, 22.762], [7.836, 8.256, 22.699], [6.076, 10.109, 16.209], [2.422, 9.96, 18.52], [7.799, 6.533, 18.506], [0.143, 8.253, 22.759], [5.068, 3.004, 20.95], [3.713, 1.298, 18.967], [6.544, 10.003, 22.331], [9.208, 8.254, 21.229], [0.828, 2.94, 17.398], [8.816, 10.214, 17.163], [3.524, 10.17, 16.815], [5.068, 6.503, 20.948], [3.955, 4.754, 21.241], [2.542, 10.01, 20.755], [3.629, 3.219, 16.86], [2.418, 8.052, 15.017], [4.956, 7.84, 15.404], [3.822, 6.489, 17.389], [2.087, 1.96, 11.62], [3.25, 3.256, 12.878], [5.042, 8.007, 17.442], [8.893, 8.587, 13.265], [4.948, 1.118, 17.224], [8.876, 3.776, 12.14], [6.437, 6.216, 17.106], [5.95, 4.007, 12.879], [1.246, 8.242, 18.184], [4.378, 10.369, 11.916], [7.981, 10.276, 15.325], [7.483, 2.003, 12.488], [7.77, 5.249, 13.262]]}, "structure_after_r2SCAN": {"cell_angstrom": [10.5, 10.5, 28.0], "elements": "O O O O O O Si O Si Si Si O O O O O Si Si Si O O O O O O Si Si Si O O O Si O O O O Si O O O O Si O O O O Si Si O O Si Si O O Si O O O O O Si Si Si Si O O O Si O O O Si O O Hf O O Hf O Hf O O O Hf O Hf O O O O Hf O Hf Hf Hf Hf O O O O O O Hf O O O Hf O Hf O O O O Hf O O Hf Hf O O O Hf O O Hf O Hf O O O Hf Hf O O O Hf Hf O O O O Hf O O O O O Mg O Mg Mg Mg O O O O Mg Mg Ca Ca", "tags": "1011100110110100010100100110001000010111100100001000111100111110010101012111221222212211122121112112112221111211222212122112211221112212211122211111111111111111", "positions_angstrom": [[8.253, 2.48, 10.101], [5.072, 6.774, 6.535], [5.718, 6.186, 10.112], [8.944, 2.566, 16.7], [0.201, 8.504, 11.996], [7.881, 7.636, 6.198], [1.552, 8.604, 6.54], [7.009, 8.76, 13.794], [4.358, 5.278, 9.803], [4.148, 9.952, 6.373], [7.466, 9.521, 10.879], [3.216, 6.043, 10.602], [2.979, 3.093, 6.442], [5.383, 1.563, 11.848], [3.766, 5.393, 8.265], [9.77, 1.144, 8.63], [4.413, 2.364, 6.674], [5.665, 9.112, 14.58], [8.202, 1.289, 9.034], [4.608, 3.823, 10.446], [1.189, 4.68, 8.024], [5.832, 3.13, 6.366], [1.796, 0.05, 12.586], [2.469, 7.542, 7.405], [9.342, 5.638, 5.477], [0.188, 6.856, 11.713], [4.848, 3.097, 11.957], [9.357, 4.074, 5.924], [6.7, 7.83, 8.39], [0.802, 9.751, 7.404], [0.609, 6.696, 10.126], [0.252, 5.694, 8.885], [4.373, 0.968, 5.826], [9.897, 6.681, 7.885], [2.63, 5.498, 5.942], [7.89, 7.931, 10.622], [3.447, 0.871, 8.827], [8.496, 4.255, 15.005], [0.779, 9.959, 10.05], [6.472, 3.038, 16.32], [9.316, 6.55, 12.431], [7.42, 2.819, 6.646], [1.883, 1.278, 8.644], [1.531, 6.352, 12.488], [0.444, 3.66, 5.836], [4.423, 2.023, 8.262], [1.805, 4.212, 6.567], [0.62, 0.262, 8.643], [4.436, 9.858, 13.776], [3.784, 10.035, 7.966], [9.432, 7.019, 6.345], [6.34, 7.835, 6.812], [5.817, 8.988, 10.766], [9.781, 4.649, 9.691], [6.424, 7.605, 9.941], [2.739, 8.509, 11.346], [8.34, 2.939, 5.238], [7.462, 1.465, 7.579], [4.084, 6.92, 12.944], [3.422, 0.67, 10.419], [3.726, 6.868, 14.564], [9.605, 3.4, 10.725], [2.904, 6.951, 11.862], [3.541, 6.37, 6.99], [8.438, 3.956, 7.322], [7.541, 10.442, 9.574], [2.795, 9.296, 5.668], [7.861, 2.853, 15.446], [5.598, 9.187, 6.248], [8.228, 10.184, 12.08], [0.24, 7.899, 5.801], [1.394, 9.465, 11.451], [7.904, 2.851, 20.361], [1.019, 10.095, 16.345], [5.09, 4.692, 17.048], [3.835, 5.25, 14.851], [7.903, 9.852, 20.362], [4.065, 1.097, 20.858], [1.325, 0.917, 18.639], [1.399, 6.346, 21.953], [7.947, 1.099, 22.318], [10.431, 6.348, 20.559], [10.43, 2.848, 20.561], [7.575, 2.852, 18.342], [2.694, 4.597, 22.329], [1.4, 2.846, 21.954], [3.792, 8.256, 18.753], [7.901, 1.548, 14.532], [9.068, 1.144, 18.81], [7.947, 4.599, 22.316], [6.654, 2.846, 21.948], [9.61, 8.753, 14.791], [9.317, 4.598, 20.846], [2.586, 2.737, 18.244], [2.733, 3.478, 14.64], [7.598, 9.849, 18.339], [0.253, 1.097, 22.374], [3.666, 4.494, 18.73], [6.634, 8.151, 18.297], [5.507, 1.096, 22.379], [0.427, 2.545, 10.92], [9.398, 6.421, 16.648], [1.4, 9.846, 21.954], [0.253, 4.598, 22.375], [2.653, 6.35, 20.372], [0.988, 4.279, 14.879], [10.144, 8.329, 16.634], [1.17, 5.23, 17.632], [10.255, 4.481, 16.414], [10.43, 9.846, 20.562], [6.348, 4.408, 18.601], [6.547, 1.061, 18.198], [5.178, 9.847, 20.566], [6.654, 6.346, 21.947], [2.694, 1.1, 22.33], [5.506, 8.096, 22.379], [2.5, 10.063, 14.757], [9.317, 1.097, 20.846], [2.449, 1.512, 14.761], [2.652, 2.851, 20.371], [7.904, 6.351, 20.361], [2.474, 6.45, 18.315], [8.98, 4.524, 18.543], [2.695, 8.099, 22.328], [4.066, 8.097, 20.856], [9.119, 8.156, 18.598], [10.407, 1.086, 17.289], [5.507, 4.597, 22.379], [7.946, 8.098, 22.316], [6.194, 9.973, 15.895], [2.532, 9.805, 18.157], [7.873, 6.343, 18.121], [0.252, 8.096, 22.376], [5.178, 2.847, 20.566], [3.828, 1.159, 18.619], [6.654, 9.846, 21.948], [9.318, 8.097, 20.846], [0.919, 2.797, 17.064], [8.926, 10.063, 16.82], [3.632, 10.053, 16.492], [5.178, 6.346, 20.564], [4.065, 4.596, 20.858], [2.652, 9.853, 20.372], [3.75, 3.06, 16.528], [2.482, 7.888, 14.821], [5.03, 7.713, 15.169], [3.917, 6.352, 17.029], [2.062, 1.839, 11.534], [3.315, 3.103, 12.643], [5.127, 7.864, 17.167], [8.905, 8.43, 13.024], [5.052, 0.994, 16.872], [8.892, 3.76, 12.106], [6.534, 6.072, 16.697], [5.972, 3.863, 12.8], [1.351, 8.097, 17.856], [4.496, 10.282, 11.764], [8.076, 10.117, 14.99], [7.55, 1.968, 12.337], [7.693, 5.239, 13.132]]}, "run_times": ["melt and quench of 2 cells with the learned potential PET-MAD, 64 runs (160 atoms): 2,763 to 6,867 s each on 4 vCPUs (AMD EPYC).", "r²SCAN relaxation, 128 runs (160 atoms): 96 to 1,149 s each on 16 vCPUs (AMD EPYC, Intel Xeon).", "HSE06 single point, 4 runs (160 atoms): 396 to 776 s each on 16 vCPUs (AMD EPYC, Intel Xeon)."]}